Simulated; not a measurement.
{"formula": "Hf2Ni3Au", "space_group": "P4mm", "property": "Mössbauer parameters", "of": {"nucleus": "197Au"}, "method": {"name": "r²SCAN", "program": "dft", "known_error": "Those of linear gold(I) were 11 to 38% too small, and those of square-planar gold(III) up to 1.9 mm/s off, most of all where the measured one is near zero."}, "notes": ["Spin–orbit coupling is left out, which can move the gradients at and beside Hf and Au. In our tests it moved some heavy elements' by next to nothing, and Bi's in Bi₂Se₃ by over half.", "The line was fitted to shifts from −1.47 to +2.45 mm/s, so one outside that range may be further off."], "caution": "The crystal's structure or ground state is in some doubt; see the notes after the results.", "values": {"sites": {"Au": {"isomer_shift_mm_per_s": null, "quadrupole_splitting_mm_per_s": -2.1, "Vzz_1e21_V_per_m2": -19.8, "asymmetry": 0, "Vzz_axis": "along c (along its bonds to Hf and Ni)"}}}, "structure": {"cell": {"a": 3.292, "c": 8.32}, "sites": [["Hf", "1a", 0, 0, 0], ["Hf", "1b", 0.5, 0.5, 0.5331], ["Ni", "1a", 0, 0, 0.3732], ["Ni", "1a", 0, 0, 0.6896], ["Ni", "1b", 0.5, 0.5, 0.8518], ["Au", "1b", 0.5, 0.5, 0.1935]], "relaxed_in": "r²SCAN", "starting_structure": "a guess, made by putting other elements into a known structure and scaling its cell"}, "ground_state": {"method": "r²SCAN", "program": "dft", "energy_above_hull_meV_per_atom": 81, "magnetic_order": "none"}, "notes_on_the_results": {"notes": ["The parameters are for atoms at rest. Velocities are for the γ ray of 77.3 keV. The splitting has the sign of eQVzz, for the ground level's tabulated quadrupole moment Q of +547 mb (Stone, IAEA, INDC(NDS)-0833, 2021).", "At Au the isomer shift comes out as +4.98 mm/s.", "By Löwdin's projections in the DFT code, Au's d orbitals hold 9.54 electrons, and dxy + dx²−y² − (dxz + dyz)/2 − dz² is +0.04, with z along the axis of Vzz. These counts move charge from anions to cations, so they compare only between sites with like neighbours, and to about 0.03 electron. A positive imbalance makes Vzz more positive, but uneven p orbitals, which aren't counted, often outweigh it.", "The isomer shift is against a source in Pt, from the density at the nucleus by a straight line that is fitted to the measured shifts of 12 sites. It misses those by nearly a fifth of their range, so the shift isn't given as a value.", "The remaining notes are on the crystal's structure and ground state.", "The crystal's relaxation moved far from the starting structure."]}, "run_times": {"this_property": ["r²SCAN single point with electric field gradients (6 atoms, 4,332 k-points): 1.9 min on 4 vCPUs (Intel Xeon).", "r²SCAN single point with electric field gradients on a coarser k-mesh as a check (6 atoms, 1,960 k-points): 44 s on 4 vCPUs (Intel Xeon).", "r²SCAN single point (6 atoms, 968 k-points): 33 s on 4 vCPUs (AMD EPYC).", "Together these used 13 vCPU-minutes."]}}